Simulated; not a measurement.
{"formula": "Ti2Mn3Fe", "space_group": "P6_3/mmc", "property": "magnetic ground state among collinear orders", "method": {"name": "r²SCAN", "program": "dft", "known_error": "On metals of V to Ni other than oxides and halides in our tests, it told rightly whether a magnet has a net moment or is an antiferromagnet in 82 of 96, made strong magnets' net moments 14% too large on average, and gave moments to 13 of 22 that have no magnetic order. Its competing phases and elements may have used any of our builds. Put on one zero, their energies agreed within 0.13 meV per atom in nine of ten, but about one magnetic run in fifty ended in another state."}, "notes": ["The moments are spins alone, and a site's is that within a sphere whose radius is about 0.4 of its atom's shortest bond.", "r²SCAN puts the magnetic metals Cr, Fe and Co too low in energy beside many of their compounds, so one that has been made can seem unstable, most of all where that element is among its competing phases.", "Plain r²SCAN's moments in the antiferromagnetic metals that we tested were about right where the measured ones are large, but 1 to 2 μB too high where those are about 2 μB or less. Plain r²SCAN also gives moments, small or large, to many metals that have no magnetic order."], "caution": "Some of these results are doubtful; see the notes after them.", "structure": {"cell": {"a": 4.832, "c": 7.82}, "sites": [["Ti", "4f", "1/3", "2/3", 0.0657], ["Mn", "6h", 0.8297, 0.6594, 0.25], ["Fe", "2a", 0, 0, 0]], "relaxed_in": "r²SCAN", "starting_structure": "a calculated one from the Open Quantum Materials Database"}, "values": {"magnetic_order": "antiferromagnetic", "kind_of_order_is_decided_in_this_method": true, "net_moment_μB_per_formula_unit": 0.0, "site_moments_μB": {"Ti": [0.46, -0.46], "Mn": [2.21, -2.21, 2.17, -2.17], "Fe": [1.66, -1.66]}, "list_of_orders": [{"order": "the ground state's order (spins opposed in 2/3 of the Mn–Mn pairs at 2.38 Å, none of the Fe–Mn pairs at 2.45 Å, 2/3 of the Mn–Ti pairs at 2.85 Å and 1/3 of the Mn–Mn pairs at 4.22 Å)", "energy_meV_per_magnetic_atom": -23}, {"order": "spins opposed in 2/3 of the Mn–Mn pairs at 2.38 Å, 1/3 of the Fe–Mn pairs at 2.45 Å, 2/3 of the Mn–Ti pairs at 2.85 Å and half of the Mn–Mn pairs at 4.22 Å (0.6 μB on Ti and 2.0 μB on Fe)", "energy_meV_per_magnetic_atom": -10.0}, {"order": "spins opposed in 2/3 of the Mn–Mn pairs at 2.38 Å, 1/6 of the Fe–Mn pairs at 2.45 Å, 61% of the Mn–Ti pairs at 2.85 Å and 5/12 of the Mn–Mn pairs at 4.22 Å (2.1 μB on Fe)", "energy_meV_per_magnetic_atom": -6.8}, {"order": "Mn and Fe opposed to Ti (spins opposed in none of the Mn–Mn pairs at 2.38 Å, none of the Fe–Mn pairs at 2.45 Å, all of the Mn–Ti pairs at 2.85 Å and none of the Mn–Mn pairs at 4.22 Å) (1.1 μB on Ti)", "energy_meV_per_magnetic_atom": 0}]}, "ground_state": {"method": "r²SCAN", "program": "dft", "energy_above_hull_meV_per_atom": 59}, "notes_on_the_results": {"notes": ["By their coarse meshes of k-points, the list's energies can be several meV off.", "Spins are opposed in 2/3 of the Mn–Mn pairs at 2.36 Å and in none of the Fe–Mn pairs at 2.42 Å.", "This is the lowest state found from 58 collinear starts. The list's distances and energies, per Mn or Fe atom, are from rougher runs with fewer k-points, on one structure close to the final one. With the two compared states relaxed and with the full k-points, this state lies 22 meV per Mn or Fe atom below the state that parallel spins led to. Some spins of a parallel start turned over by themselves, so there is no relaxed parallel state to compare with. The list leaves out further states, from −2.3 up.", "By our own fit to the orders' energies, the couplings compete. So a non-collinear order, which this search leaves out, is likely to be lower.", "In its magnetic order, a distortion strains the crystal by up to 0.9% and shifts atoms by up to 0.05 Å, which is averaged out in the structure that is given."]}}